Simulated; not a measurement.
{"formula": "NiRh2S4", "space_group": "Fd-3m", "property": "vacancy", "of": {"defect": "S vacancy", "charge": 0}, "method": {"name": "r²SCAN supercell, relaxed in a fixed cell", "program": "dft", "known_error": "In 25 pure metals the vacancy's energy was 0.3 eV from the measured one on average and up to 1.1 eV off; no alloy or metallic compound was checked, and of magnetic compounds only two oxides, whose O vacancies were 0.3 and 0.9 eV too high."}, "notes": ["It is in an antiferromagnetic supercell of 84 atoms that repeats every 11.9 Å.", "In the compound the chemical potential of S is at most its element's, and wherever it is lower, the vacancy costs less by as much.", "The remaining notes are on the crystal's structure and ground state.", "Without a U, r²SCAN can turn an insulating sulfide or selenide with moments into a metal, as r²SCAN did GaV₄S₈ in our tests, though most such metals had no gap in HSE06 either."], "caution": "The crystal's structure or ground state is in some doubt; see the notes after the results.", "structure": {"origin_choice": 2, "cell": {"a": 9.682}, "sites": [["Ni", "8a", 0.125, 0.125, 0.125], ["Rh", "16d", 0.5, 0.5, 0.5], ["S", "32e", 0.2554, 0.2554, 0.2554]], "relaxed_in": "r²SCAN", "starting_structure": "a calculated one from the Materials Project"}, "values": {"formation_energy_with_its_atom_put_in_its_element_eV": 2.37, "the_same_with_no_atom_moved_eV": 2.74, "element_as": "orthorhombic S₈ (space group Fddd)", "change_of_net_moment_muB": 0.9}, "ground_state": {"method": "r²SCAN", "program": "dft", "energy_above_hull_meV_per_atom": 0, "magnetic_order": "antiferromagnetic"}, "notes_on_the_results": {"notes": ["A magnetic order or a slight distortion makes its S atoms unlike, and this is the cheapest that was calculated.", "Relaxing moves the nearest atoms: 1 Ni by 0.35 Å outwards; 3 Rh by 0.06 Å outwards.", "A learned potential (PET-OMat) gave DFT its first guesses, and found no other low minimum by pushing the atoms around this vacancy. From the undistorted crystal, DFT reached the same energy. Also relaxed: another S, 0.02 eV higher (its largest move is Ni's 0.37 Å).", "The remaining notes are on the crystal's structure and ground state.", "Only some starts reach its moments, and DFT often gives such a metal moments that the real one lacks, so this one's may not be real."]}, "run_times": {"this_property": ["The learned potential PET-OMat, relaxations of a supercell with a vacancy (83 atoms, 2 defect positions): 70 s on 16 vCPUs (AMD EPYC).", "r²SCAN relaxation in a fixed cell, 5 runs (18 k-points, spin-polarised): from 2.7 min (84 atoms, 4 steps) to 5.3 min (83 atoms, 7 steps) on 16 vCPUs (AMD EPYC), summing to 19 min.", "r²SCAN single point, 6 runs (spin-polarised): from 24 s (28 atoms, 54 k-points) to 9.7 min (83 atoms, 5×5×5 k-mesh) on 16 vCPUs (AMD EPYC), summing to 25 min.", "Together these used 12 vCPU-hours.", "Its runs, timed or not, include those on the perfect crystal, but not any shared ones behind its element's energy."]}}